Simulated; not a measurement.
{"formula": "HfIrPt", "space_group": "Cmcm", "property": "plasma frequency and Fermi velocity", "method": {"name": "r²SCAN", "program": "The DFT code and BoltzTraP2 26.3.1", "known_error": "In our tests on 28 metals, its plasma frequencies missed the measured ones by 13% in the median and were mostly too high, most of all in the magnets Fe and FeSn, at 1.7 and 2.6 times the measured."}, "notes": ["BoltzTraP2 interpolated the bands from 336 irreducible k-points. The sums over the Fermi surface are at 300 K, without spin–orbit coupling. The plasma frequency is Drude's, unscreened. All electrons are taken to have one mean free path λ, which isn't calculated. Correlations that make electrons heavier are left out."], "values": {"plasma_frequency_eV": 4.4, "rms_fermi_velocity_1e5_m_per_s": 4.48, "resistivity_times_mean_free_path_1e-16_ohm_m2": 12.7, "lowest_plasma_frequency_eV": 3.78, "highest_plasma_frequency_eV": 4.95, "resistivity_times_mean_free_path_along_best_axis_1e-16_ohm_m2": 10.6, "resistivity_times_mean_free_path_along_worst_axis_1e-16_ohm_m2": 17.3}, "structure": {"cell": {"a": 3.845, "b": 12.807, "c": 3.989}, "sites": [["Hf", "4c", 0, 0.0942, 0.25], ["Ir", "4c", 0, 0.4193, 0.25], ["Pt", "4c", 0, 0.7473, 0.25]], "relaxed_in": "r²SCAN", "starting_structure": "a calculated one from the Alexandria database"}, "ground_state": {"method": "r²SCAN", "program": "dft", "energy_above_hull_meV_per_atom": 80, "magnetic_order": "none"}, "notes_on_the_results": {"notes": ["The plasma frequency is 4.95 eV along c, 4.39 along a and 3.78 along b, with a root mean square of 4.40. On their own k-mesh, these sums have 0.61 states per eV and atom at the Fermi level.", "The resistivity times λ is 10.6 × 10⁻¹⁶ Ω m² along c, 11.9 along a and 17.3 along b, with a harmonic mean of 12.7."]}, "run_times": {"this_property": ["r²SCAN single point with band energies, 2 runs (6 atoms, 450 k-points): 34 s (bands at 149 k-points) and 44 s (bands at 320 k-points) on 4 vCPUs (Intel Xeon).", "r²SCAN single point with band energies (6 atoms, 450 k-points, bands at 336 k-points): 9 s on 16 vCPUs (Intel Xeon).", "BoltzTraP2, band interpolation and Boltzmann transport, 2 runs (6 atoms, 4 bands): 7 s (149 irreducible k-points) and 7 s (336 irreducible k-points) on 4 vCPUs (AMD EPYC).", "Together these used 8.5 vCPU-minutes."]}}